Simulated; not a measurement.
{"formula": "Ca3TeO6", "space_group": "P2_1/c", "property": "vacancy", "of": {"defect": "Te vacancy", "charge": 0}, "method": {"name": "r²SCAN supercell, relaxed in a fixed cell", "program": "dft", "known_error": "In 25 pure metals the vacancy's energy was 0.3 eV from the measured one on average and up to 1.1 eV off, and five vacancies other than O's in compounds with a gap were 0.2 to 1.1 eV too low; no alloy or metallic compound was checked, and of magnetic compounds only two oxides, whose O vacancies were 0.3 and 0.9 eV too high."}, "notes": ["Only the neutral defect was calculated, though in a crystal with a gap a charged one may cost less.", "The values leave out spin–orbit coupling.", "The remaining notes are on the crystal's structure and ground state.", "The gap in r²SCAN is typically 20 to 30% too narrow, by our tests."], "caution": "Some of these results are doubtful; see the notes after them.", "values": {"formation_energy_with_its_atom_put_in_its_element_eV": null, "element_as": null, "change_of_net_moment_muB": null}, "structure": {"cell": {"a": 5.566, "b": 5.812, "c": 9.742, "beta": 124.55}, "sites": [["Ca", "2a", 0, 0, 0], ["Ca", "4e", 0.2288, 0.0549, 0.745], ["Te", "2d", 0.5, 0, 0.5], ["O", "4e", 0.1689, 0.1784, 0.4505], ["O", "4e", 0.26, 0.7258, 0.43], ["O", "4e", 0.3885, 0.0542, 0.2752]], "relaxed_in": "r²SCAN", "starting_structure": "a calculated one from the Materials Project"}, "ground_state": {"method": "r²SCAN", "program": "dft", "energy_above_hull_meV_per_atom": 0, "magnetic_order": "none"}, "notes_on_the_results": {"notes": ["Those differ slightly, which adds to the error of any difference between the runs, and can by itself fail a check.", "Its energy isn't settled. Of the 41 atoms over 5.0 Å away, it moves 7 by more than the 0.5 Å that is allowed. The largest such move is O's 0.71 Å, so the supercell may be too small for it, or the crystal unstable. In a supercell of 80 atoms that repeats every 11.1 Å, the calculation gave 11.21 eV for the vacancy, against trigonal Te (space group P3_121). A lone vacancy's energy in this crystal may be very different, so nothing here counts as a value. A learned potential (PET-OMat) gave DFT its first guess. Nine further starting structures for DFT had a new bond or two between the vacancy's anions, or one anion moved into the empty site. One of the first kind gave the lowest form."]}, "run_times": {"this_property": ["The learned potential PET-OMat, relaxations of a supercell with a vacancy (79 atoms, 1 defect position): 1.8 min on 16 vCPUs (AMD EPYC).", "r²SCAN relaxation in a fixed cell, 15 runs (6 k-points): from 38 s (80 atoms, 7 steps) to 2.7 min (79 atoms, spin-polarised, 20 steps) on 16 vCPUs (AMD EPYC), summing to 19 min.", "r²SCAN single point, 21 runs (79 atoms): from 27 s to 56 s (both of those: 6 k-points, spin-polarised) on 16 vCPUs (AMD EPYC), summing to 13 min.", "r²SCAN single point, 2 runs (20 atoms): 11 s (24 k-points) and 18 s (64 k-points) on 4 vCPUs (AMD EPYC).", "r²SCAN single point, 8 runs (79 atoms, 6 k-points, spin-polarised): 2.3 to 13 min each on 16 vCPUs (AMD EPYC), summing to 43 min.", "r²SCAN relaxation in a fixed cell, 2 runs (79 atoms, 6 k-points, spin-polarised): 6.2 min (3 steps) and 20 min (13 steps) on 16 vCPUs (AMD EPYC).", "Together these used 28 vCPU-hours.", "Its runs, timed or not, include those on the perfect crystal, but not any shared ones behind its element's energy."]}}